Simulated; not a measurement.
{"reaction": "MoO2Cl2(C2H4) → MoO2Cl2 + C2H4", "what": "Loss of C2H4 from dichloro(ethylene)dioxomolybdenum as a neutral molecule, in the gas", "ligands": {"C2H4": "ethylene"}, "about": "Each species is calculated as one uncharged molecule in vacuum, in its lowest form found, whatever its form in a real solid, liquid or vapour. Molecules are chosen to fill series, and some have never been made.", "series": ["Loss of L from MoO2Cl2L as a neutral molecule, in the gas"], "method": {"program": "The DFT code, in Gaussian basis sets, with all electrons and scalar relativity (X2C).", "structures": "Shapes, conformers and spins were searched with the learned potential OrbMol-v2. The lowest few of each spin were then relaxed in PBE0-D3(BJ), which also gave the harmonic vibrations. That used x2c-TZVPPall on C and H, and the energies' basis on other atoms.", "energies": "Single points on those structures, each with a search for lower electronic states, in x2c-TZVPPall (quadruple zeta from K on) with added diffuse functions, and with no counterpoise correction. Open shells are unrestricted, and so is a singlet where that lowers it. Each species has the spin that is lowest in ωB97M-V, which is the main method. ωB97M(2) is a double hybrid.", "CCSD(T)": "On restricted Hartree–Fock orbitals, in x2c-TZVPPall, plus MP2's change on going to x2c-QZVPPall with added diffuse functions. Hf to Hg instead have cc-pwCVTZ-PP and cc-pwCVQZ-PP, with core potentials. The valence is correlated, with any shells just under it, and the rest is frozen. It isn't extrapolated to a complete basis.", "thermal_terms": "An ideal gas at 1 bar, of rigid rotors with PBE0-D3(BJ)'s unscaled harmonic vibrations. The entropy of modes under about 100 cm⁻¹ is damped by Grimme's formula. Only one conformer counts, so entropies and free energies of floppy molecules are rough. All the methods share these terms, and the spin–orbit shift.", "charges_and_bond_orders": "Intrinsic charges and spin populations come from the DFT code's own form of intrinsic atomic orbitals, and bond orders are Wiberg–Mayer indices in similar orbitals.", "spin_orbit_coupling": "Its shift is that of self-consistent two-component PBE0, in a triple-zeta basis with spin–orbit core potentials on heavy atoms. A light degenerate radical has its first-order lowering instead, and a free F, Cl or Br atom has its hydride's shift plus that lowering (an atom's from the DFT code's built-in PBE atom)."}, "check_against_measurements": "On 25 measured binding enthalpies of neutral ligands (mostly CO on transition metals, and amines and ethers on group 13), ωB97M-V is off by a mean of 13 kJ/mol (12%), and misses the marks that were set beforehand. Its changes between like molecules are 52% off, and 23 of the 27 clear ones have the right sign. The other methods' mean errors are PBE0-D3(BJ) 14% (a miss), r²SCAN-D4 17% (a miss), ωB97M(2) 27% (a miss), CCSD(T) 9.9% on 18. CCSD(T)'s leaves out 2 cases with a free Cu atom or opposed spins, withheld by a rule made after this check showed that such values can be far off.", "check_of_the_search": "Of 139 random reactions that were searched again, with 2.5 times the effort and other random starts, 0 of 263 species and 2 of 32 saddles came out over 4 kJ/mol lower. The largest fall in a barrier was 41 kJ/mol (13%). The reaction enthalpies moved by a mean of 0.1 kJ/mol (0.04%). That leaves out 1 whose repeat hadn't ended.", "products_less_reactants": {"enthalpy_at_298_K_kJ_per_mol": {"ωB97M-V": 10.5, "PBE0-D3(BJ)": 11.4, "r²SCAN-D4": 9.7, "ωB97M(2)": 10.6, "CCSD(T)": 10.8}, "agreement": "The 5 values agree on its sign. They span 2 kJ/mol, or 17% of ωB97M-V's.", "its_parts_kJ_per_mol": {"ωB97M-V electronic energy": 16.0, "spin–orbit shift": 0.0, "PBE0-D3(BJ) zero-point energy": -3.4, "heating to 298 K": -2.0}, "PBE0-D3(BJ)_entropy_at_298_K_J_per_mol_K": 115, "ωB97M-V_Gibbs_energy_at_1_bar_kJ_per_mol": {"298 K": -24, "500 K": -50, "700 K": -76}, "D3(BJ)_dispersion's_part_of_PBE0's_value_kJ_per_mol": 13.1}, "the_broken_bond_in_PBE0-D3(BJ)": {"ligand": "C2H4", "binds": "not bonded to the centre", "distances_Å": {"Mo–C": [3.518, 3.622]}, "sum_of_those_bonds'_orders": 0.04, "ligand's_intrinsic_charge_e": 0.01, "ligand's_Bader_charge_e": 0.02, "electronic_energy_to_part_the_unrelaxed_fragments_kJ_per_mol": 20, "their_relaxation_afterwards_kJ_per_mol": {"the rest": -3, "the ligand": 0}}, "ceilings_on_the_rate": {"method": "A rough ceiling, as no path was searched: the equilibrium constant, times the rate at which the two products would rejoin if every collision of hard spheres 5 Å across did so, and at most kT/h. A barrier to rejoining, a change of spin or the need to line up makes the real rate lower, perhaps by powers of ten. It's the forward rate alone, in the high-pressure limit, so a small molecule at a reactor's pressure can be far slower, and a surface far faster. The rates aren't checked against measurements, and an error of 10 kJ/mol changes one 8-fold at 300 °C. The methods share their entropies, whose error can be tenfold too, and isn't in the spread.", "200 °C": "In every method it's at the cap that kT/h sets, 10^13.0 per s, so the energies don't limit it.", "300 °C": "In every method it's at the cap that kT/h sets, 10^13.1 per s, so the energies don't limit it.", "400 °C": "In every method it's at the cap that kT/h sets, 10^13.1 per s, so the energies don't limit it."}, "species": [{"species": "MoO2Cl2(C2H4)", "name": "dichloro(ethylene)dioxomolybdenum", "formula": "C2H4Cl2MoO2", "spin": "singlet", "starts_relaxed": {"by the learned potential": 48, "by DFT, until clearly higher": 6}, "in_PBE0-D3(BJ)": {"bonds_to_the_centre": [{"ligand": "O", "count": 2, "distances_Å": {"Mo–O": 1.661}, "bond_order": 1.87, "relaxed_force_constant_N_per_m": 870, "ligand's_intrinsic_charge_e": -0.46}, {"ligand": "Cl", "count": 2, "distances_Å": {"Mo–Cl": 2.254}, "bond_order": 0.83, "relaxed_force_constant_N_per_m": 263, "ligand's_intrinsic_charge_e": -0.34}, {"ligand": "C2H4", "count": 1, "binds": "not bonded to the centre", "distances_Å": {"Mo–C": [3.518, 3.622]}, "sum_of_those_bonds'_orders": 0.04, "ligand's_intrinsic_charge_e": 0.01}], "angles_degrees": {"Cl–Mo–Cl": [116], "Cl–Mo–O": [106, 111], "O–Mo–O": [106]}, "centre's_charge_e": {"intrinsic": 1.57, "Bader": 2.49}, "dipole_moment_D": 1.63, "highest_filled_level_eV": -8.25, "orbital_gap_eV": 4.69, "zero_point_energy_kJ_per_mol": 162.2, "entropy_at_298_K_J_per_mol_K": 442, "strongest_harmonic_infrared_bands_[cm⁻¹,km/mol]": [[440, 26], [457, 114], [996, 163], [1032, 174], [1072, 112]], "atoms_Å": "Mo 0.000 0.000 0.000; O 1.236 -1.060 0.325; O -0.441 -0.294 -1.571; Cl 0.717 2.136 0.058; Cl -1.815 -0.453 1.254; C 0.519 0.918 3.465; C 1.646 0.330 3.092; H -0.252 0.378 4.001; H 0.326 1.963 3.255; H 1.841 -0.715 3.303; H 2.420 0.871 2.559"}}, {"species": "MoO2Cl2", "name": "dichlorodioxomolybdenum", "formula": "Cl2MoO2", "spin": "singlet", "starts_relaxed": {"by the learned potential": 16, "by DFT, until clearly higher": 3}, "in_PBE0-D3(BJ)": {"bonds_to_the_centre": [{"ligand": "O", "count": 2, "distances_Å": {"Mo–O": 1.66}, "bond_order": 1.88, "relaxed_force_constant_N_per_m": 878, "ligand's_intrinsic_charge_e": -0.46}, {"ligand": "Cl", "count": 2, "distances_Å": {"Mo–Cl": 2.246}, "bond_order": 0.85, "relaxed_force_constant_N_per_m": 282, "ligand's_intrinsic_charge_e": -0.33}], "angles_degrees": {"Cl–Mo–Cl": [111], "Cl–Mo–O": [110], "O–Mo–O": [107]}, "centre's_charge_e": {"intrinsic": 1.57, "Bader": 2.49}, "dipole_moment_D": 1.17, "highest_filled_level_eV": -9.98, "orbital_gap_eV": 6.18, "zero_point_energy_kJ_per_mol": 24.6, "entropy_at_298_K_J_per_mol_K": 338, "strongest_harmonic_infrared_bands_[cm⁻¹,km/mol]": [[243, 3], [447, 30], [462, 118], [1036, 182], [1073, 121]], "atoms_Å": "Mo 0.000 0.000 0.000; O -0.266 -1.165 -1.152; O -1.480 0.655 0.369; Cl 0.886 -0.942 1.836; Cl 1.343 1.594 -0.836"}}, {"species": "C2H4", "name": "ethylene", "formula": "C2H4", "smiles": "C=C", "spin": "singlet"}], "notes_on_the_results": {"remarks": ["In the lowest form found, C2H4 is only loosely held, over 1.3 times the sum of the covalent radii from the centre."]}, "run_times": ["search over shapes, conformers and spins, with the learned potential OrbMol-v2, 3 runs (5 to 11 atoms): 14 to 94 s each on 4 vCPUs (AMD EPYC).", "PBE0-D3(BJ) relaxations and vibrations, in the DFT code (11 atoms): 314 s on 8 vCPUs (AMD EPYC).", "single points in four functionals, with PBE0's charges and bond orders, in the DFT code (11 atoms): 57 s on 8 vCPUs (AMD EPYC).", "PBE0-D3(BJ) relaxations and vibrations, in the DFT code, 2 runs (5 to 6 atoms): 10 to 180 s each on 4 vCPUs (AMD EPYC).", "single points in four functionals, with PBE0's charges and bond orders, in the DFT code, 2 runs (5 to 6 atoms): 17 to 33 s each on 4 vCPUs (AMD EPYC).", "PBE0 single points without and with spin–orbit coupling, in the DFT code, 3 runs (5 to 11 atoms): 3 to 13 s each on 4 vCPUs (AMD EPYC).", "CCSD(T) in a triple-zeta basis, and MP2 in a quadruple-zeta one, in the DFT code (11 atoms): 107 s on 16 vCPUs (AMD EPYC).", "CCSD(T) in a triple-zeta basis, and MP2 in a quadruple-zeta one, in the DFT code (5 atoms): 23 s on 8 vCPUs (AMD EPYC).", "CCSD(T) in a triple-zeta basis, and MP2 in a quadruple-zeta one, in the DFT code (6 atoms): 5 s on 4 vCPUs (AMD EPYC).", "PBE0-D3(BJ) single points of the two unrelaxed fragments, in the DFT code (5 atoms): 10 s on 4 vCPUs (AMD EPYC)."]}